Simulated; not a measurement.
{"formula": "ZnSeO3·H2O", "space_group": "P2_1/c", "property": "one free layer's structure and bands, and the energy to peel it off the crystal", "method": {"name": "r²SCAN+rVV10, with HSE06 for the gap that is marked so", "program": "dft", "known_error": "In our tests its exfoliation energies lay within the wide scatter of measurements for three crystals and 35% under the one measurement for a fourth, the gaps of 11 monolayers were on average a fifth narrower than tunnelling spectra give on a substrate (which itself narrows them), and the ionisation energies of three dichalcogenides were within 0.15 eV of the usual values on a substrate, so that with the narrow gaps their affinities came out 0.4 to 0.6 eV too large, while wide-gap BN's ionisation energy was 1.5 eV too small. Those tests were all without HSE06."}, "notes": ["Here k is in the reciprocal vectors of the layer's cell.", "The layer's values leave out spin–orbit coupling.", "The shortest contact between the crystal's layers is H–Se.", "The layer was relaxed with about 14 Å of vacuum between its images, keeping its symmetry, and wasn't tested for distortions or unstable vibrations. Its cell is converged to about 0.3% by its stress, with any steps made between relaxations in fixed cells.", "The space group and the ground state are the bulk crystal's, as are the sizes of the errors in the later notes, though their warnings about the method hold for the layer too.", "The remaining notes are on the crystal's structure and ground state.", "The gap in r²SCAN+rVV10 is typically 20 to 30% too narrow, by our tests."], "caution": "Some of these results are doubtful; see the notes after them.", "values": {"exfoliation_energy_meV_per_Å2": 16.3, "exfoliation_energy_meV_per_atom": 27, "layer_band_gap_eV": 5.18, "layer_gap_is_direct": null, "layer_least_direct_gap_eV": 5.27, "layer_least_direct_gap_at": "Γ", "layer_band_gap_hse06_eV": 6.22, "layer_ionisation_energy_eV": 6.44, "layer_electron_affinity_eV": 1.26, "layer_magnetic_order": "none", "layer_thickness_between_outermost_nuclei_Å": 3.89, "layer_strain_when_freed_percent": {"least": -0.6, "greatest": 0.5}, "layer_spacing_in_the_crystal_Å": 6.41, "shortest_contact_between_layers_Å": 3.04}, "structure": {"free_layer": {"layer_group_in_its_standard_setting": "p11a", "cell": {"a": 4.729, "b": 5.665, "gamma": 91.46}, "columns": ["element", "x", "y", "height_Å"], "atoms": [["Zn", 0.1856, 0.3854, -0.246], ["Zn", 0.6856, 0.8854, 0.246], ["H", 0.7933, 0.5399, -1.747], ["H", 0.7397, 0.2693, -1.653], ["H", 0.2397, 0.7693, 1.653], ["H", 0.2933, 0.0399, 1.747], ["Se", 0.2632, 0.889, -1.945], ["Se", 0.7632, 0.389, 1.945], ["O", 0.8888, 0.3897, -1.799], ["O", 0.9218, 0.8844, -1.521], ["O", 0.4117, 0.1174, -1.015], ["O", 0.4055, 0.6694, -0.967], ["O", 0.9055, 0.1694, 0.967], ["O", 0.9117, 0.6174, 1.015], ["O", 0.4218, 0.3844, 1.521], ["O", 0.3888, 0.8897, 1.799]], "relaxed_in": "r²SCAN+rVV10"}, "bulk_crystal": {"cell": {"a": 4.746, "b": 12.821, "c": 7.254, "beta": 128.81}, "sites": [["Zn", "4e", 0.197, 0.2318, 0.3811], ["H", "4e", 0.2701, 0.6088, 0.9535], ["H", "4e", 0.442, 0.627, 0.2183], ["Se", "4e", 0.3792, 0.598, 0.614], ["O", "4e", 0.0435, 0.6286, 0.6215], ["O", "4e", 0.2663, 0.1764, 0.6677], ["O", "4e", 0.2932, 0.6718, 0.3833], ["O", "4e", 0.4993, 0.1101, 0.3863]], "relaxed_in": "r²SCAN+rVV10", "starting_structure": "a calculated one from the Materials Project"}}, "ground_state": {"method": "r²SCAN+rVV10", "program": "dft", "energy_above_hull_meV_per_atom": 4, "magnetic_order": "none"}, "notes_on_the_results": {"notes": ["The layer's gap comes out indirect, with its valence top at Γ and its conduction bottom at a point near k = (0.04, −0.41), but by under 0.1 eV, too little for the method to settle.", "In HSE06, by the DFT code, at the same positions and without spin–orbit coupling, the layer's gap is 6.22 eV, indirect by 0.12 eV. The crystal's gap in HSE06 is 5.90 eV."]}, "run_times": {"this_property": ["r²SCAN+rVV10 single point, 6 runs (32 atoms, 60 k-points): 9 to 14 s each on 16 vCPUs (AMD EPYC), summing to 67 s.", "r²SCAN+rVV10 single point, 2 runs (16 atoms, 20 k-points, cell with vacuum): 21 s each on 4 vCPUs (AMD EPYC).", "r²SCAN+rVV10 relaxation in a fixed cell, 6 runs: from 10 s (16 atoms, 20 k-points, cell with vacuum, 5 steps) to 25 s (32 atoms, 60 k-points, 7 steps) on 16 vCPUs, summing to 94 s.", "r²SCAN+rVV10 single point with band energies, 3 runs (16 atoms, 20 k-points, cell with vacuum): from 10 s (bands at 17 k-points) to 16 s (bands at 59 k-points) on 16 vCPUs (AMD EPYC), summing to 41 s.", "HSE06 single point with band energies, 2 runs: 25 s (32 atoms, 16 k-points, bands at 3 k-points) and 27 s (16 atoms, 12 k-points, bands at 7 k-points, cell with vacuum) on 16 vCPUs (AMD EPYC).", "Together these used 71 vCPU-minutes."]}}